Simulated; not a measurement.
{"formula": "Y5Rh2Te", "space_group": "I4/mcm", "property": "electric field gradients and quadrupole couplings", "method": {"name": "r²SCAN", "program": "dft", "known_error": "In our tests on 74 crystals, 83 quadrupole couplings of various elements lay typically 10% from the measured ones, and within 25% four times in five, though small ones can be far off."}, "notes": ["The gradients are for atoms at rest. Vzz is the tensor's principal value of largest size. A site's number counts its element's sites in the structure's order.", "Spin–orbit coupling is left out, which can move the gradients at and beside Te. In our tests it moved some heavy elements' by next to nothing, and Bi's in Bi₂Se₃ by over half."], "caution": "Some of these results are doubtful; see the notes after them.", "values": {"sites": {"Y1": {"Vzz_1e21_V_per_m2": 11.8, "asymmetry": 0.0}, "Y2": {"Vzz_1e21_V_per_m2": -3.73, "asymmetry": 0.9}, "Rh": {"Vzz_1e21_V_per_m2": 6.29, "asymmetry": 0.09, "Vzz_axis": "at right angles to c"}, "Te": {"Vzz_1e21_V_per_m2": 4.2, "asymmetry": 0.0}}}, "structure": {"cell": {"a": 7.697, "c": 13.713}, "sites": [["Y", "4c", 0, 0, 0], ["Y", "16l", 0.1544, 0.6544, 0.1359], ["Rh", "8h", 0.3569, 0.8569, 0], ["Te", "4a", 0, 0, 0.25]], "relaxed_in": "r²SCAN", "starting_structure": "a calculated one from the Alexandria database"}, "ground_state": {"method": "r²SCAN", "program": "dft", "energy_above_hull_meV_per_atom": 36, "magnetic_order": "none", "kind_of_order_is_decided_in_this_method": false}, "notes_on_the_results": {"notes": ["Among the atoms of Rh, Vzz lies along 2 different directions.", "By Löwdin's projections, Rh's d orbitals hold 8.45 electrons, and dxy + dx²−y² − (dxz + dyz)/2 − dz² is +0.01, with z along the axis of Vzz. These counts move charge from anions to cations, so they compare only between sites with like neighbours, and to about 0.03 electron. A positive imbalance makes Vzz more positive, but uneven p orbitals, which aren't counted, often outweigh it.", "At Y1, Y2 and Te, a coarser mesh of k-points may change the gradient by up to a quarter, or by 0.04 × 10²¹ V/m² where it is small.", "Where the asymmetry is near 1, Vzz's sign and axis say little."]}, "run_times": {"this_property": ["r²SCAN single point with electric field gradients (16 atoms, 600 k-points): 15 s on 16 vCPUs (AMD EPYC).", "r²SCAN single point with electric field gradients (16 atoms, 245 k-points): 33 s on 4 vCPUs (Intel Xeon).", "r²SCAN single point (16 atoms, 245 k-points): 52 s on 4 vCPUs (Intel Xeon).", "Together these used 9.7 vCPU-minutes."]}}